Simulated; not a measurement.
{"formula": "Sr2PdSi", "space_group": "Amm2", "property": "optical response and colour of a metal", "method": {"name": "r²SCAN", "program": "dft", "known_error": "In our tests on 21 metals, its reflectance near 633 nm missed the measured one by 4 percentage points in the median, but by 19 to 28 in copper, TiN and AuAl₂, and in an earlier test by 38 in VN."}, "notes": ["The spectrum is that of independent particles, without local fields or spin–orbit coupling. The free electrons' damping isn't calculated, but taken as 0.1 eV. The transitions between bands are smeared by 0.1 eV, and their lifetimes, which would smooth peaks and dips, are left out.", "A reflectance is a flat surface's at normal incidence, and the colour is that of its mirror reflection in daylight. They and ε are means over polarisations. The film is free-standing and has that mean ε, and the sunlight is AM1.5G. The sphere is far smaller than the wavelength, and a value for a range is a mean over photon energy.", "The lowest plasmon is taken as the first energy at which ε₁ rises through zero with an ε₂ under 2, or under 5 if that zero is sharp. The strongest peak of energy loss can lie far higher."], "caution": "The crystal's structure or ground state is in some doubt; see the notes after the results.", "values": {"unscreened_plasma_energy_of_free_electrons_eV": 2.97, "least_unscreened_plasma_energy_over_polarisations_eV": 1.44, "polarisation_of_plasmon_and_onset": "along a", "lowest_plasmon_eV": 7.05, "interband_onset_eV": null, "reflectance_percent": {"450 nm": 42, "550 nm": 45, "633 nm": 51, "650 nm": 52}, "permittivity_at_633_nm": {"ε1": -0.67, "ε2": 11}, "interband_ε2": {"0.5 eV": 12, "0.75 eV": 6.7, "1 eV": 9.1, "1.25 eV": 17, "1.5 eV": 17, "2 eV": 11, "3 eV": 8.6, "5 eV": 4.9}, "plasmonic_quality_−ε1/ε2_at_633_nm": 0.06, "colour_CIELAB": {"L*": 73, "a*": 4, "b*": 4, "C*": 5}, "sunlight_absorbed_by_an_opaque_piece_percent": 53, "daylight_through_a_10_nm_film_percent": 45, "width_of_hyperbolic_range_eV": 0.34, "absorption_of_a_small_sphere_in_water_um2_per_um3": {"400 to 700 nm": 25, "700 to 1350 nm": 4.7}, "mean_interband_ε2_from_800_to_2500_nm": 12}, "structure": {"cell": {"a": 4.492, "b": 4.85, "c": 10.496}, "sites": [["Sr", "2a", 0, 0, 0], ["Sr", "2b", 0.5, 0, 0.292], ["Pd", "2a", 0, 0, 0.6899], ["Si", "2b", 0.5, 0, 0.6033]], "relaxed_in": "r²SCAN", "starting_structure": "a calculated one from the Alexandria database"}, "ground_state": {"method": "r²SCAN", "program": "dft", "energy_above_hull_meV_per_atom": 37, "magnetic_order": "none"}, "notes_on_the_results": {"notes": ["The free electrons' plasma energy is 2.97 eV (4.6 along a, 1.8 along b and 1.4 along c). The plasmon is given for light polarised along a, where the crystal conducts best. That polarisation's ε₁ first rises through zero at 0.96 eV, but with an ε₂ of 13 that is too damped to count as a plasmon. The lowest zero that is sharp, or has little loss, is the plasmon at 7.05 eV. By axis, the lowest plasmons are: 7.05 eV (a zero at 0.96 eV is too damped) along a, none under 8 eV (a zero at 0.52 eV is too damped) along b and none under 8 eV (a zero at 0.41 eV is too damped) along c.", "Up to 8 eV, the mean ε₂ of the transitions between bands has local peaks of 17 at 1.4 eV and 11 at 2.8 eV. For light polarised along a, the ε₂ of the transitions between bands is already over 1 at 0.3 eV, the lowest energy that is looked at, so no onset is given. A clear window, in which it stays under 1 just above the plasmon, is looked for only where the plasmon lies under 5 eV.", "At 633 nm, by axis, ε is −10 + 9.2i along a, 0.48 + 10i along b and 7.6 + 14i along c. Depending on the polarisation, it reflects 69% along a, 42% along b and 42% along c, a contrast of 28 points by the unrounded values.", "The absorption of a small sphere of it in water has no strong, clear peak between 0.5 and 5 eV, but rises to 84 μm² per μm³ by 5 eV. The sphere's plasmon needs ε₁ near −3.5 and a small ε₂.", "From 0.53 eV to 0.87 eV the crystal is hyperbolic: ε₁ is negative for one polarisation and positive for another, and in both larger in size than ε₂. The loss matters least at 0.75 eV, where ε is −27 + 15i along a, 8.5 + 4.6i along b and 12 + 7.1i along c. Its lower end is set by the positive ε₁, and just beyond it ε is 6.7 + 6.8i along c. Its upper end is set by the negative ε₁, and just beyond it ε is −10 + 11i along a.", "The remaining notes are on the crystal's structure and ground state.", "Another structure of this formula, one from Alexandria in space group R3m, lies 8 meV per atom below the crystal."]}, "run_times": {"this_property": ["r²SCAN single point with independent-particle optics (4 atoms, 504 k-points, 252-point k-mesh for the optics, 69 bands, k·p interpolation between the k-points): 77 s on 4 vCPUs (Intel Xeon)."]}}